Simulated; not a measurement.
{"formula": "SrPt2Sb2", "space_group": "P4/nmm", "property": "surface energy and work function", "of": {"face": "(0 0 1)", "terminations": ["half a plane of Sr, with Sb at 1.21 Å beneath it as cut", "half a plane of Sr, with Pt at 1.43 Å beneath it as cut"]}, "method": {"name": "r²SCAN on a slab", "program": "dft", "known_error": "In our r²SCAN tests, work functions were 0.2 eV too low on average and up to 0.7 (37 faces of 16 crystals), and five elements' mean surface energies within 21% of measurement; compounds' are untested."}, "notes": ["The surface stress is rough: in our test on one face of a metal, it went from 0.8 to 1.9 N/m with the mesh and the thickness.", "The cut leaves half of one plane on each side, and a face that ends in a whole plane can have very different values.", "The cut breaks 18.0 Sr–Pt (3.46 to 3.63 Å), 18.0 Sr–Sb (3.54 to 3.61 Å) and 4.5 Pt–Sb (2.64 Å) bonds per nm², for the two new faces together.", "The slab's two sides differ, so its energy and stress are their means, and any pair of numbers is in the order of the terminations.", "The slab is bare and stoichiometric. A learned potential (PET-OMat) chose its cut and starting positions, from which r²SCAN relaxed it, with its middle held. A reconstruction may have been missed, and no other thickness was tried.", "The values leave out spin–orbit coupling."], "caution": "Some of these results are doubtful; see the notes after them.", "values": {"mean_surface_energy_J_per_m2": 0.99, "work_function_eV": [2.41, 2.49], "mean_tensile_surface_stress_averaged_over_directions_N_per_m": -0.5, "outer_atoms_move_out_from_slab_middle_A": [{"Sr": -0.39}, {"Sr": -0.45}]}, "structure": {"origin_choice": 2, "cell": {"a": 4.71, "c": 10.55}, "sites": [["Sr", "2c", 0.25, 0.25, 0.2402], ["Pt", "2a", 0.75, 0.25, 0], ["Pt", "2c", 0.25, 0.25, 0.6239], ["Sb", "2b", 0.75, 0.25, 0.5], ["Sb", "2c", 0.25, 0.25, 0.8743]], "relaxed_in": "r²SCAN", "starting_structure": "a calculated one from the Materials Cloud three-dimensional crystals database, as copied in the data set Massive Atomic Diversity", "slab": {"atoms": 20, "thickness_A": 10.5, "surface_cell": {"a": 4.71, "b": 9.42, "gamma": 90.0}}}, "ground_state": {"method": "r²SCAN", "program": "dft", "energy_above_hull_meV_per_atom": 2, "magnetic_order": "none"}, "notes_on_the_results": {"notes": ["The final run, on a finer mesh than the relaxation's, leaves forces of up to 0.09 eV/Å, so the moves are rough.", "Another cut of this face gives 0.96 J/m², as the mean of its two sides."]}, "run_times": {"this_property": ["The learned potential PET-OMat, first guess at the structure, which DFT may not use (10 atoms): 11 s on 4 vCPUs (AMD EPYC).", "The learned potential PET-OMat, screening and relaxations of candidate slabs, 3 runs (at most 112 atoms): from 38 s (1 face) to 4.4 min (13 faces) on 16 vCPUs (Intel Xeon), summing to 6.0 min.", "r²SCAN relaxation in a fixed cell, 4 runs (cell with vacuum): from 17 s (10 atoms, 64 k-points, 4 steps) to 3.3 min (60 atoms, 16 k-points, 5 steps) on 16 vCPUs (AMD EPYC), summing to 5.5 min.", "r²SCAN single point, 7 runs: from 12 s (10 atoms, 1,008 k-points) to 2.8 min (60 atoms, 30 k-points, cell with vacuum) on 16 vCPUs (AMD EPYC), summing to 7.2 min.", "r²SCAN single point (10 atoms, 144 k-points, cell with vacuum): 26 s on 4 vCPUs (AMD EPYC).", "Together these used 5.0 vCPU-hours.", "These runs were for 4 cuts of its faces together."]}}